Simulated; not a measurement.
{"formula": "Tl4Sn5S12", "space_group": "P-1", "property": "Mössbauer parameters", "of": {"nucleus": "119Sn"}, "method": {"name": "r²SCAN+rVV10", "program": "dft", "known_error": "In our tests its isomer shifts missed 27 measured ones by 0.12 mm/s on average, and its splittings were typically a quarter off, and too large for tin(II)."}, "notes": ["The parameters are for atoms at rest. Velocities are for the γ ray of 23.87 keV. The splitting has the sign of eQVzz, for the excited level's tabulated quadrupole moment Q of −132 mb (Stone, IAEA, INDC(NDS)-0833, 2021). A site's number counts its element's sites in the structure's order.", "The isomer shift is against CaSnO₃ or SnO₂, from the density at the nucleus by a straight line that is fitted to the measured shifts of 27 sites. How well it ranks similar crystals hasn't been tested.", "Spin–orbit coupling is left out, which can move the gradients at and beside Tl and Sn. In our tests it moved some heavy elements' by next to nothing, and Bi's in Bi₂Se₃ by over half.", "Where the asymmetry is near 1, the signs and Vzz's axis say little.", "The remaining notes are on the crystal's structure and ground state.", "The gap in r²SCAN+rVV10 is typically 20 to 30% too narrow, by our tests."], "structure": {"cell": {"a": 7.348, "b": 9.588, "c": 17.067, "alpha": 104.84, "beta": 89.98, "gamma": 112.2}, "sites": [["Tl", "2i", 0.0861, 0.364, 0.3891], ["Tl", "2i", 0.1241, 0.0174, 0.8525], ["Tl", "2i", 0.1906, 0.7286, 0.2946], ["Tl", "2i", 0.3909, 0.0239, 0.1472], ["Sn", "2i", 0.172, 0.069, 0.5859], ["Sn", "2i", 0.1895, 0.63, 0.9465], ["Sn", "2i", 0.3133, 0.3786, 0.0589], ["Sn", "2i", 0.3872, 0.5345, 0.7281], ["Sn", "2i", 0.4805, 0.1764, 0.4069], ["S", "2i", 0.0269, 0.8177, 0.4772], ["S", "2i", 0.0339, 0.827, 0.984], ["S", "2i", 0.1638, 0.5895, 0.0933], ["S", "2i", 0.1646, 0.0594, 0.3294], ["S", "2i", 0.1939, 0.6685, 0.8016], ["S", "2i", 0.2316, 0.2634, 0.7244], ["S", "2i", 0.2826, 0.3435, 0.2038], ["S", "2i", 0.3113, 0.9342, 0.6724], ["S", "2i", 0.3291, 0.4158, 0.9123], ["S", "2i", 0.3815, 0.5459, 0.5886], ["S", "2i", 0.4582, 0.173, 0.0094], ["S", "2i", 0.4892, 0.7952, 0.4503]], "relaxed_in": "r²SCAN+rVV10", "starting_structure": "a measured one from the Crystallography Open Database"}, "values": {"sites": {"Sn1": {"isomer_shift_mm_per_s": 1.19, "quadrupole_splitting_mm_per_s": -0.76, "Vzz_1e21_V_per_m2": 8.5, "asymmetry": 0.71, "Vzz_axis": "at 87° to its shortest bond (to S)"}, "Sn2": {"isomer_shift_mm_per_s": 1.12, "quadrupole_splitting_mm_per_s": -0.43, "Vzz_1e21_V_per_m2": 4.72, "asymmetry": 0.83, "Vzz_axis": "along c (towards a neighbouring S)"}, "Sn3": {"isomer_shift_mm_per_s": 1.12, "quadrupole_splitting_mm_per_s": -0.34, "Vzz_1e21_V_per_m2": 3.81, "asymmetry": 0.65, "Vzz_axis": "along c (towards a neighbouring S)"}, "Sn4": {"isomer_shift_mm_per_s": 1.35, "quadrupole_splitting_mm_per_s": -0.27, "Vzz_1e21_V_per_m2": 2.84, "asymmetry": 0.95, "Vzz_axis": "at 56° to its shortest bond (to S)"}, "Sn5": {"isomer_shift_mm_per_s": 1.35, "quadrupole_splitting_mm_per_s": -0.59, "Vzz_1e21_V_per_m2": 6.86, "asymmetry": 0.54, "Vzz_axis": "towards a neighbouring S"}}, "mean_isomer_shift_mm_per_s": 1.23}, "ground_state": {"method": "r²SCAN+rVV10", "program": "dft", "energy_above_hull_meV_per_atom": 15, "magnetic_order": "none"}, "notes_on_the_results": {"notes": ["By Löwdin's projections, Sn1's valence shell holds 1.17 s and 1.97 p electrons, of which the p orbital along the axis of Vzz holds 0.63 electrons, and the two across it 0.67 each on average; Sn2's valence shell holds 1.17 s and 1.99 p electrons, of which the p orbital along the axis of Vzz holds 0.66 electrons, and the two across it 0.67 each on average; Sn5's valence shell holds 1.16 s and 1.97 p electrons, of which the p orbital along the axis of Vzz holds 0.64 electrons, and the two across it 0.66 each on average. These counts move charge from anions to cations, so they compare only between sites with like neighbours, and to about 0.03 electron. In our tests an imbalance of under 0.2 electron followed the gradient poorly. In a few test crystals an s electron was worth about +3.6 mm/s of shift, and a p electron −0.4."]}, "run_times": {"this_property": ["r²SCAN+rVV10 single point with electric field gradients (42 atoms, 40 k-points): 34 s on 16 vCPUs (AMD EPYC).", "r²SCAN+rVV10 single point (42 atoms, 40 k-points): 62 s on 16 vCPUs (AMD EPYC).", "Together these used 26 vCPU-minutes."]}}